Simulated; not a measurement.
{"material": "amorphous Tm₀.₈Y₀.₂O₁.₅ on GaN", "family": "amorphous insulators on GaN and silicon carbide", "design": {"channel": "GaN", "host": "Tm", "guest": "Y", "share": 0.2, "nitrogen": 0}, "what": "one periodic stack of amorphous Tm₀.₈Y₀.₂O₁.₅ and GaN(0001), with two interfaces", "formula": "Ga120Tm32Y8H18N120O69", "method": "Quenched from the melt with the learned potential PET-MAD, and partly relaxed in r²SCAN (our DFT code) with the channel's inner planes held. The barriers use this stack's line-up, HSE06 edges for the channel, and dielectric-dependent PBE0 edges for the vibrating glass. The channel is two mirrored halves, whose backs are capped with hydrogen and face each other across a gap.", "check_against_measurements": {"summary": "Barriers for holes were compared with 18 photoemission values from three groups, mostly of simple oxides on GaN. A change of insulator within one group's values was 0.63 eV off, against 1.03 eV for predicting no change, but among the metal oxides alone it was hardly better than predicting no change. Barriers for electrons failed the same check (1.6 eV off, no better than no change), and oxynitrides, the interface's own dipole and the other properties are unchecked.", "properties": {"barrier for holes": {"bar": "missed, with an error in a change of 0.63 eV, where 0.5 was allowed and predicting no change gives 1.03", "least_change_taken_as_resolved": "0.65 eV"}}, "failed": {"barrier for electrons": "an error in a change of 1.63 eV, against a bar of 0.50 and 1.60 for predicting no change"}}, "known_limit": "Against 12 measured cases on GaN and SiC, ten of this method's conduction edges were within about 0.8 eV, as often high as low. MgO's was about 3 eV too low, and that of an oxide of Al and Ti 1.5 eV too high. So a change in the barrier for electrons between insulators was no better than predicting none. Where our DFT code holds a lanthanide's 4f shell in the core, it uses pslibrary's PAW files with an added f projector. That projector was set by agreement with VASP, so a repeat in VASP isn't wholly independent.", "caveats": ["The learned potential treated Tm as Lu. DFT has Tm with its 4f shell in the core, so the edges leave out any 4f levels.", "By our own rule, a cell is partly crystallised if its cations' strongest Bragg peak is over half a perfect crystal's. Glassy ones have 0.15 to 0.4 of it, and some lie between.", "The hybrid's gaps of these glasses can miss those of real films by about 2 eV either way. Silica's is 9.9 eV against a measured 8.9 (Afanas'ev and Stesmans, 2000), and MgO's barriers on GaN are 2.3 eV for holes and 0.1 for electrons, against a measured 1.2 and 2.8 (Supardan and colleagues, 2019)."], "quench_ps": 13.8, "partly_crystallised": false, "strongest_bragg_peak_of_the_cations": 0.48, "barriers_ev": {"electrons": 0.763, "holes": 1.781}, "r2scan_gap_at_one_k_point_ev": 2.402, "largest_force_left_ev_angstrom": 0.036, "structure_from_learned_potential": {"lattice_angstrom": [[9.567, 5.524, 0.0], [-9.567, 5.524, 0.0], [0.0, 0.0, 45.171]], "sites_fractional": [["Ga", 0.0029, 0.4981, 0.6191], ["Ga", 0.1686, 0.8305, 0.6208], ["Ga", 0.0021, 0.999, 0.62], ["Ga", 0.1688, 0.3303, 0.6215], ["Ga", 0.3353, 0.6624, 0.6227], ["Ga", 0.334, 0.1643, 0.6226], ["Ga", 0.5058, 0.4961, 0.6225], ["Ga", 0.6741, 0.8295, 0.6232], ["Ga", 0.4996, 0.9947, 0.6211], ["Ga", 0.6647, 0.3251, 0.6173], ["Ga", 0.8367, 0.6627, 0.6195], ["Ga", 0.8334, 0.1616, 0.6201], ["N", 0.1721, 0.6654, 0.6065], ["N", 0.3354, 0.9987, 0.6072], ["N", 0.1689, 0.1654, 0.6069], ["N", 0.3372, 0.4969, 0.6083], ["N", 0.5041, 0.8286, 0.6085], ["N", 0.4974, 0.3289, 0.6064], ["N", 0.6686, 0.6631, 0.6071], ["N", 0.8336, 0.9956, 0.6066], ["N", 0.6657, 0.1582, 0.6056], ["N", 0.8343, 0.4952, 0.6059], ["N", 0.0025, 0.8313, 0.6066], ["N", 0.0024, 0.3293, 0.6067], ["Ga", 0.1682, 0.667, 0.5636], ["Ga", 0.3338, 0.0004, 0.5639], ["Ga", 0.1674, 0.1669, 0.5638], ["Ga", 0.334, 0.4997, 0.5645], ["Ga", 0.5007, 0.8324, 0.5646], ["Ga", 0.4985, 0.3328, 0.5635], ["Ga", 0.6663, 0.6664, 0.5639], ["Ga", 0.8328, 0.9989, 0.5636], ["Ga", 0.6663, 0.1648, 0.5629], ["Ga", 0.8337, 0.4998, 0.5629], ["Ga", 0.0006, 0.8333, 0.5634], ["Ga", 0.0006, 0.3325, 0.5635], ["N", 0.0, 0.5, 0.5495], ["N", 0.1667, 0.8333, 0.5495], ["N", 0.0, 0.0, 0.5495], ["N", 0.1667, 0.3333, 0.5495], ["N", 0.3333, 0.6667, 0.5495], ["N", 0.3333, 0.1667, 0.5495], ["N", 0.5, 0.5, 0.5495], ["N", 0.6667, 0.8333, 0.5495], ["N", 0.5, 0.0, 0.5495], ["N", 0.6667, 0.3333, 0.5495], ["N", 0.8333, 0.6667, 0.5495], ["N", 0.8333, 0.1667, 0.5495], ["Ga", 0.0, 0.5, 0.5061], ["Ga", 0.1667, 0.8333, 0.5061], ["Ga", 0.0, 0.0, 0.5061], ["Ga", 0.1667, 0.3333, 0.5061], ["Ga", 0.3333, 0.6667, 0.5061], ["Ga", 0.3333, 0.1667, 0.5061], ["Ga", 0.5, 0.5, 0.5061], ["Ga", 0.6667, 0.8333, 0.5061], ["Ga", 0.5, 0.0, 0.5061], ["Ga", 0.6667, 0.3333, 0.5061], ["Ga", 0.8333, 0.6667, 0.5061], ["Ga", 0.8333, 0.1667, 0.5061], ["N", 0.1667, 0.6667, 0.492], ["N", 0.3333, 1.0, 0.492], ["N", 0.1667, 0.1667, 0.492], ["N", 0.3333, 0.5, 0.492], ["N", 0.5, 0.8333, 0.492], ["N", 0.5, 0.3333, 0.492], ["N", 0.6667, 0.6667, 0.492], ["N", 0.8333, 1.0, 0.492], ["N", 0.6667, 0.1667, 0.492], ["N", 0.8333, 0.5, 0.492], ["N", 0.0, 0.8333, 0.492], ["N", 1.0, 0.3333, 0.492], ["Ga", 0.1667, 0.6667, 0.4487], ["Ga", 0.3333, 1.0, 0.4487], ["Ga", 0.1667, 0.1667, 0.4487], ["Ga", 0.3333, 0.5, 0.4487], ["Ga", 0.5, 0.8333, 0.4487], ["Ga", 0.5, 0.3333, 0.4487], ["Ga", 0.6667, 0.6667, 0.4487], ["Ga", 0.8333, 1.0, 0.4487], ["Ga", 0.6667, 0.1667, 0.4487], ["Ga", 0.8333, 0.5, 0.4487], ["Ga", 0.0, 0.8333, 0.4487], ["Ga", 1.0, 0.3333, 0.4487], ["N", 0.0, 0.5, 0.4345], ["N", 0.1667, 0.8333, 0.4345], ["N", 0.0, 0.0, 0.4345], ["N", 0.1667, 0.3333, 0.4345], ["N", 0.3333, 0.6667, 0.4345], ["N", 0.3333, 0.1667, 0.4345], ["N", 0.5, 0.5, 0.4345], ["N", 0.6667, 0.8333, 0.4345], ["N", 0.5, 0.0, 0.4345], ["N", 0.6667, 0.3333, 0.4345], ["N", 0.8333, 0.6667, 0.4345], ["N", 0.8333, 0.1667, 0.4345], ["Ga", 0.0, 0.5, 0.3912], ["Ga", 0.1667, 0.8333, 0.3912], ["Ga", 0.0, 0.0, 0.3912], ["Ga", 0.1667, 0.3333, 0.3912], ["Ga", 0.3333, 0.6667, 0.3912], ["Ga", 0.3333, 0.1667, 0.3912], ["Ga", 0.5, 0.5, 0.3912], ["Ga", 0.6667, 0.8333, 0.3912], ["Ga", 0.5, 0.0, 0.3912], ["Ga", 0.6667, 0.3333, 0.3912], ["Ga", 0.8333, 0.6667, 0.3912], ["Ga", 0.8333, 0.1667, 0.3912], ["N", 0.1667, 0.6667, 0.377], ["N", 0.3333, 1.0, 0.377], ["N", 0.1667, 0.1667, 0.377], ["N", 0.3333, 0.5, 0.377], ["N", 0.5, 0.8333, 0.377], ["N", 0.5, 0.3333, 0.377], ["N", 0.6667, 0.6667, 0.377], ["N", 0.8333, 1.0, 0.377], ["N", 0.6667, 0.1667, 0.377], ["N", 0.8333, 0.5, 0.377], ["N", 0.0, 0.8333, 0.377], ["N", 1.0, 0.3333, 0.377], ["H", 0.3333, 1.0, 0.3544], ["H", 0.1667, 0.1667, 0.3544], ["H", 0.3333, 0.5, 0.3544], ["H", 0.5, 0.8333, 0.3544], ["H", 0.6667, 0.6667, 0.3544], ["H", 0.6667, 0.1667, 0.3544], ["H", 0.8333, 0.5, 0.3544], ["H", 0.0, 0.8333, 0.3544], ["H", 1.0, 0.3333, 0.3544], ["Ga", 0.0017, 0.5034, 0.0005], ["Ga", 0.1616, 0.8361, 0.0015], ["Ga", 0.9966, 0.0035, 0.0006], ["Ga", 0.1626, 0.3323, 0.9991], ["Ga", 0.3332, 0.6672, 0.0007], ["Ga", 0.3277, 0.165, 0.9988], ["Ga", 0.4976, 0.4974, 0.9986], ["Ga", 0.6621, 0.8283, 0.0017], ["Ga", 0.4894, 0.9973, 0.9987], ["Ga", 0.6682, 0.3336, 0.9995], ["Ga", 0.8298, 0.6682, 0.0004], ["Ga", 0.8242, 0.1606, 0.001], ["N", 0.1661, 0.6688, 0.0146], ["N", 0.3285, 0.0017, 0.0146], ["N", 0.1647, 0.1693, 0.0143], ["N", 0.3306, 0.4971, 0.0135], ["N", 0.4972, 0.8345, 0.0146], ["N", 0.4985, 0.3317, 0.013], ["N", 0.6615, 0.6612, 0.0147], ["N", 0.8285, 0.9977, 0.015], ["N", 0.6593, 0.1638, 0.014], ["N", 0.8339, 0.5024, 0.0139], ["N", 0.9937, 0.8348, 0.0149], ["N", 0.9951, 0.3313, 0.0133], ["Ga", 0.1669, 0.6671, 0.0576], ["Ga", 0.3334, 0.0008, 0.0574], ["Ga", 0.167, 0.1673, 0.0573], ["Ga", 0.3333, 0.4994, 0.057], ["Ga", 0.4996, 0.834, 0.0575], ["Ga", 0.4998, 0.3331, 0.0567], ["Ga", 0.6659, 0.6654, 0.0577], ["Ga", 0.8331, 0.9997, 0.0579], ["Ga", 0.6652, 0.1661, 0.0572], ["Ga", 0.8333, 0.5003, 0.0573], ["Ga", 0.999, 0.8335, 0.0577], ["Ga", 0.9998, 0.3331, 0.0571], ["N", 0.0, 0.5, 0.0717], ["N", 0.1667, 0.8333, 0.0717], ["N", 0.0, 0.0, 0.0717], ["N", 0.1667, 0.3333, 0.0717], ["N", 0.3333, 0.6667, 0.0717], ["N", 0.3333, 0.1667, 0.0717], ["N", 0.5, 0.5, 0.0717], ["N", 0.6667, 0.8333, 0.0717], ["N", 0.5, 0.0, 0.0717], ["N", 0.6667, 0.3333, 0.0717], ["N", 0.8333, 0.6667, 0.0717], ["N", 0.8333, 0.1667, 0.0717], ["Ga", 0.0, 0.5, 0.115], ["Ga", 0.1667, 0.8333, 0.115], ["Ga", 0.0, 0.0, 0.115], ["Ga", 0.1667, 0.3333, 0.115], ["Ga", 0.3333, 0.6667, 0.115], ["Ga", 0.3333, 0.1667, 0.115], ["Ga", 0.5, 0.5, 0.115], ["Ga", 0.6667, 0.8333, 0.115], ["Ga", 0.5, 0.0, 0.115], ["Ga", 0.6667, 0.3333, 0.115], ["Ga", 0.8333, 0.6667, 0.115], ["Ga", 0.8333, 0.1667, 0.115], ["N", 0.1667, 0.6667, 0.1292], ["N", 0.3333, 1.0, 0.1292], ["N", 0.1667, 0.1667, 0.1292], ["N", 0.3333, 0.5, 0.1292], ["N", 0.5, 0.8333, 0.1292], ["N", 0.5, 0.3333, 0.1292], ["N", 0.6667, 0.6667, 0.1292], ["N", 0.8333, 1.0, 0.1292], ["N", 0.6667, 0.1667, 0.1292], ["N", 0.8333, 0.5, 0.1292], ["N", 0.0, 0.8333, 0.1292], ["N", 1.0, 0.3333, 0.1292], ["Ga", 0.1667, 0.6667, 0.1725], ["Ga", 0.3333, 1.0, 0.1725], ["Ga", 0.1667, 0.1667, 0.1725], ["Ga", 0.3333, 0.5, 0.1725], ["Ga", 0.5, 0.8333, 0.1725], ["Ga", 0.5, 0.3333, 0.1725], ["Ga", 0.6667, 0.6667, 0.1725], ["Ga", 0.8333, 1.0, 0.1725], ["Ga", 0.6667, 0.1667, 0.1725], ["Ga", 0.8333, 0.5, 0.1725], ["Ga", 0.0, 0.8333, 0.1725], ["Ga", 1.0, 0.3333, 0.1725], ["N", 0.0, 0.5, 0.1867], ["N", 0.1667, 0.8333, 0.1867], ["N", 0.0, 0.0, 0.1867], ["N", 0.1667, 0.3333, 0.1867], ["N", 0.3333, 0.6667, 0.1867], ["N", 0.3333, 0.1667, 0.1867], ["N", 0.5, 0.5, 0.1867], ["N", 0.6667, 0.8333, 0.1867], ["N", 0.5, 0.0, 0.1867], ["N", 0.6667, 0.3333, 0.1867], ["N", 0.8333, 0.6667, 0.1867], ["N", 0.8333, 0.1667, 0.1867], ["Ga", 0.0, 0.5, 0.23], ["Ga", 0.1667, 0.8333, 0.23], ["Ga", 0.0, 0.0, 0.23], ["Ga", 0.1667, 0.3333, 0.23], ["Ga", 0.3333, 0.6667, 0.23], ["Ga", 0.3333, 0.1667, 0.23], ["Ga", 0.5, 0.5, 0.23], ["Ga", 0.6667, 0.8333, 0.23], ["Ga", 0.5, 0.0, 0.23], ["Ga", 0.6667, 0.3333, 0.23], ["Ga", 0.8333, 0.6667, 0.23], ["Ga", 0.8333, 0.1667, 0.23], ["N", 0.1667, 0.6667, 0.2442], ["N", 0.3333, 1.0, 0.2442], ["N", 0.1667, 0.1667, 0.2442], ["N", 0.3333, 0.5, 0.2442], ["N", 0.5, 0.8333, 0.2442], ["N", 0.5, 0.3333, 0.2442], ["N", 0.6667, 0.6667, 0.2442], ["N", 0.8333, 1.0, 0.2442], ["N", 0.6667, 0.1667, 0.2442], ["N", 0.8333, 0.5, 0.2442], ["N", 0.0, 0.8333, 0.2442], ["N", 1.0, 0.3333, 0.2442], ["H", 0.3333, 1.0, 0.2667], ["H", 0.1667, 0.1667, 0.2667], ["H", 0.3333, 0.5, 0.2667], ["H", 0.5, 0.8333, 0.2667], ["H", 0.6667, 0.6667, 0.2667], ["H", 0.6667, 0.1667, 0.2667], ["H", 0.8333, 0.5, 0.2667], ["H", 0.0, 0.8333, 0.2667], ["H", 1.0, 0.3333, 0.2667], ["O", 0.2358, 0.2493, 0.8284], ["Y", 0.5462, 0.0548, 0.7554], ["Tm", 0.3543, 0.2293, 0.8642], ["Tm", 0.1606, 0.166, 0.9298], ["Tm", 0.9866, 0.3308, 0.6851], ["Tm", 0.855, 0.008, 0.8807], ["O", 0.3215, 0.1743, 0.958], ["Tm", 0.0252, 0.8037, 0.7506], ["O", 0.8262, 0.6746, 0.9587], ["O", 0.2454, 0.5097, 0.8432], ["O", 0.1857, 0.7227, 0.8383], ["Tm", 0.1312, 0.6596, 0.6899], ["Y", 0.6326, 0.9665, 0.9385], ["O", 0.6813, 0.5065, 0.908], ["O", 0.5317, 0.2258, 0.8868], ["O", 0.8277, 0.1682, 0.6606], ["O", 0.3711, 0.0795, 0.7732], ["O", 0.1114, 0.0014, 0.8967], ["O", 0.8384, 0.6557, 0.6606], ["O", 0.1506, 0.3313, 0.9565], ["Tm", 0.1377, 0.3474, 0.7506], ["O", 0.4966, 0.4917, 0.9568], ["O", 0.879, 0.6535, 0.8501], ["O", 0.9958, 0.0011, 0.6606], ["O", 0.495, 0.1472, 0.7162], ["O", 0.8189, 0.3538, 0.707], ["O", 0.6431, 0.3034, 0.6572], ["O", 0.72, 0.0322, 0.7801], ["O", 0.1519, 0.7196, 0.7733], ["O", 0.4934, 0.9851, 0.6629], ["Tm", 0.1483, 0.1451, 0.6902], ["O", 0.4838, 0.6615, 0.7257], ["O", 0.6358, 0.4612, 0.7282], ["Tm", 0.2121, 0.726, 0.9354], ["O", 0.6891, 0.3481, 0.9588], ["O", 0.173, 0.8251, 0.6613], ["Tm", 0.6048, 0.868, 0.8094], ["O", 0.9651, 0.6482, 0.7178], ["O", 0.0246, 0.7018, 0.9107], ["O", 0.6812, 0.0308, 0.892], ["O", 0.6553, 0.8119, 0.9615], ["O", 0.3189, 0.8443, 0.8958], ["O", 0.6213, 0.6913, 0.802], ["Tm", 0.3187, 0.9902, 0.6895], ["Tm", 0.8316, 0.4606, 0.7473], ["Tm", 0.6623, 0.1657, 0.686], ["O", 0.8819, 0.3919, 0.8994], ["O", 0.6914, 0.2698, 0.7726], ["Y", 0.3572, 0.4879, 0.6905], ["O", 0.9983, 0.1865, 0.7169], ["O", 0.9975, 0.1661, 0.7779], ["O", 0.4951, 0.873, 0.8454], ["O", 0.8188, 0.8486, 0.908], ["O", 0.0129, 0.5062, 0.9589], ["O", 0.1222, 0.9613, 0.7144], ["Tm", 0.0582, 0.0821, 0.8116], ["O", 0.2893, 0.3069, 0.7237], ["O", 0.6632, 0.0103, 0.7188], ["Tm", 0.8544, 0.5206, 0.9336], ["O", 0.4396, 0.8521, 0.7819], ["Y", 0.1121, 0.8202, 0.8708], ["Tm", 0.9603, 0.3115, 0.9364], ["O", 0.8247, 0.8309, 0.7336], ["Tm", 0.3306, 0.5043, 0.9316], ["Tm", 0.315, 0.6874, 0.7505], ["Tm", 0.0491, 0.3944, 0.8722], ["Tm", 0.6536, 0.6718, 0.9285], ["Tm", 0.4404, 0.2704, 0.7472], ["O", 0.8602, 0.9541, 0.834], ["O", 0.4694, 0.9803, 0.9582], ["Tm", 0.3505, 0.6888, 0.8713], ["O", 0.2658, 0.5165, 0.7817], ["O", 0.188, 0.5418, 0.9042], ["Tm", 0.9898, 0.8542, 0.9351], ["O", 0.3354, 0.3247, 0.9052], ["O", 0.3274, 0.6551, 0.9603], ["Y", 0.7162, 0.4422, 0.8664], ["O", 0.0528, 0.8977, 0.7983], ["O", 0.6931, 0.8237, 0.6647], ["O", 0.1717, 0.5028, 0.7164], ["O", 0.5223, 0.4898, 0.6639], ["Tm", 0.4873, 0.0196, 0.875], ["O", 0.0095, 0.213, 0.8982], ["O", 0.9393, 0.3739, 0.8318], ["Tm", 0.8762, 0.8275, 0.6858], ["Tm", 0.8469, 0.2457, 0.7945], ["Y", 0.5248, 0.8273, 0.6895], ["Tm", 0.8377, 0.7408, 0.8146], ["Tm", 0.1199, 0.5517, 0.808], ["O", 0.3298, 0.8216, 0.7145], ["Tm", 0.6968, 0.4736, 0.683], ["O", 0.1693, 0.3278, 0.6637], ["O", 0.3101, 0.1479, 0.6633], ["O", 0.985, 0.4124, 0.7687], ["Y", 0.5079, 0.307, 0.9322], ["O", 0.8079, 0.1455, 0.9599], ["O", 0.1431, 0.835, 0.9616], ["Tm", 0.8384, 0.0252, 0.7421], ["O", 0.4849, 0.6703, 0.9037], ["O", 0.524, 0.4167, 0.8454], ["O", 0.4698, 0.4298, 0.7759], ["O", 0.8293, 0.6365, 0.7741], ["Tm", 0.6278, 0.618, 0.7551], ["O", 0.0077, 0.022, 0.9602], ["O", 0.3144, 0.0214, 0.8483], ["Tm", 0.3954, 0.4624, 0.8156], ["O", 0.0167, 0.5021, 0.6593], ["O", 0.3436, 0.656, 0.6643], ["Y", 0.2788, 0.9054, 0.8046]]}, "structure_after_r2scan": {"lattice_angstrom": [[9.567, 5.524, 0.0], [-9.567, 5.524, 0.0], [0.0, 0.0, 45.171]], "sites_fractional": [["Ga", 0.004, 0.5022, 0.6194], ["Ga", 0.1666, 0.8347, 0.6218], ["Ga", 0.0008, 0.0013, 0.6216], ["Ga", 0.1703, 0.3345, 0.6214], ["Ga", 0.337, 0.6678, 0.6225], ["Ga", 0.3353, 0.1684, 0.6224], ["Ga", 0.5055, 0.4997, 0.6214], ["Ga", 0.6738, 0.832, 0.6223], ["Ga", 0.5014, 0.9982, 0.6208], ["Ga", 0.6655, 0.3288, 0.6169], ["Ga", 0.8356, 0.6656, 0.6197], ["Ga", 0.8356, 0.1658, 0.6198], ["N", 0.1728, 0.6715, 0.6071], ["N", 0.3348, 0.0007, 0.6078], ["N", 0.1684, 0.1677, 0.6074], ["N", 0.3374, 0.5015, 0.6081], ["N", 0.504, 0.8323, 0.6078], ["N", 0.4981, 0.332, 0.606], ["N", 0.669, 0.6651, 0.6064], ["N", 0.8358, 0.9998, 0.6067], ["N", 0.6672, 0.1618, 0.6056], ["N", 0.8355, 0.4987, 0.6059], ["N", 0.0017, 0.8347, 0.607], ["N", 0.0043, 0.3341, 0.6066], ["Ga", 0.1684, 0.6682, 0.5639], ["Ga", 0.3335, 0.0004, 0.5642], ["Ga", 0.1669, 0.1668, 0.5641], ["Ga", 0.3339, 0.5004, 0.5643], ["Ga", 0.5007, 0.833, 0.5644], ["Ga", 0.4984, 0.3331, 0.5633], ["Ga", 0.6666, 0.6666, 0.5637], ["Ga", 0.8335, 0.9995, 0.5638], ["Ga", 0.6665, 0.1651, 0.563], ["Ga", 0.834, 0.5004, 0.563], ["Ga", 0.0005, 0.834, 0.5638], ["Ga", 0.0008, 0.3332, 0.5636], ["N", 0.0, 0.5, 0.5495], ["N", 0.1667, 0.8333, 0.5495], ["N", 0.0, 0.0, 0.5495], ["N", 0.1667, 0.3333, 0.5495], ["N", 0.3333, 0.6667, 0.5495], ["N", 0.3333, 0.1667, 0.5495], ["N", 0.5, 0.5, 0.5495], ["N", 0.6667, 0.8333, 0.5495], ["N", 0.5, 0.0, 0.5495], ["N", 0.6667, 0.3333, 0.5495], ["N", 0.8333, 0.6667, 0.5495], ["N", 0.8333, 0.1667, 0.5495], ["Ga", 0.0, 0.5, 0.5061], ["Ga", 0.1667, 0.8333, 0.5061], ["Ga", 0.0, 0.0, 0.5061], ["Ga", 0.1667, 0.3333, 0.5061], ["Ga", 0.3333, 0.6667, 0.5061], ["Ga", 0.3333, 0.1667, 0.5061], ["Ga", 0.5, 0.5, 0.5061], ["Ga", 0.6667, 0.8333, 0.5061], ["Ga", 0.5, 0.0, 0.5061], ["Ga", 0.6667, 0.3333, 0.5061], ["Ga", 0.8333, 0.6667, 0.5061], ["Ga", 0.8333, 0.1667, 0.5061], ["N", 0.1667, 0.6667, 0.492], ["N", 0.3333, 1.0, 0.492], ["N", 0.1667, 0.1667, 0.492], ["N", 0.3333, 0.5, 0.492], ["N", 0.5, 0.8333, 0.492], ["N", 0.5, 0.3333, 0.492], ["N", 0.6667, 0.6667, 0.492], ["N", 0.8333, 1.0, 0.492], ["N", 0.6667, 0.1667, 0.492], ["N", 0.8333, 0.5, 0.492], ["N", 0.0, 0.8333, 0.492], ["N", 1.0, 0.3333, 0.492], ["Ga", 0.1667, 0.6667, 0.4487], ["Ga", 0.3333, 1.0, 0.4487], ["Ga", 0.1667, 0.1667, 0.4487], ["Ga", 0.3333, 0.5, 0.4487], ["Ga", 0.5, 0.8333, 0.4487], ["Ga", 0.5, 0.3333, 0.4487], ["Ga", 0.6667, 0.6667, 0.4487], ["Ga", 0.8333, 1.0, 0.4487], ["Ga", 0.6667, 0.1667, 0.4487], ["Ga", 0.8333, 0.5, 0.4487], ["Ga", 0.0, 0.8333, 0.4487], ["Ga", 1.0, 0.3333, 0.4487], ["N", 0.0, 0.5, 0.4345], ["N", 0.1667, 0.8333, 0.4345], ["N", 0.0, 0.0, 0.4345], ["N", 0.1667, 0.3333, 0.4345], ["N", 0.3333, 0.6667, 0.4345], ["N", 0.3333, 0.1667, 0.4345], ["N", 0.5, 0.5, 0.4345], ["N", 0.6667, 0.8333, 0.4345], ["N", 0.5, 0.0, 0.4345], ["N", 0.6667, 0.3333, 0.4345], ["N", 0.8333, 0.6667, 0.4345], ["N", 0.8333, 0.1667, 0.4345], ["Ga", 0.0, 0.5, 0.3912], ["Ga", 0.1667, 0.8333, 0.3912], ["Ga", 0.0, 0.0, 0.3912], ["Ga", 0.1667, 0.3333, 0.3912], ["Ga", 0.3333, 0.6667, 0.3912], ["Ga", 0.3333, 0.1667, 0.3912], ["Ga", 0.5, 0.5, 0.3912], ["Ga", 0.6667, 0.8333, 0.3912], ["Ga", 0.5, 0.0, 0.3912], ["Ga", 0.6667, 0.3333, 0.3912], ["Ga", 0.8333, 0.6667, 0.3912], ["Ga", 0.8333, 0.1667, 0.3912], ["N", 0.1667, 0.6667, 0.377], ["N", 0.3333, 1.0, 0.377], ["N", 0.1667, 0.1667, 0.377], ["N", 0.3333, 0.5, 0.377], ["N", 0.5, 0.8333, 0.377], ["N", 0.5, 0.3333, 0.377], ["N", 0.6667, 0.6667, 0.377], ["N", 0.8333, 1.0, 0.377], ["N", 0.6667, 0.1667, 0.377], ["N", 0.8333, 0.5, 0.377], ["N", 0.0, 0.8333, 0.377], ["N", 1.0, 0.3333, 0.377], ["H", 0.3333, 1.0, 0.3544], ["H", 0.1667, 0.1667, 0.3544], ["H", 0.3333, 0.5, 0.3544], ["H", 0.5, 0.8333, 0.3544], ["H", 0.6667, 0.6667, 0.3544], ["H", 0.6667, 0.1667, 0.3544], ["H", 0.8333, 0.5, 0.3544], ["H", 0.0, 0.8333, 0.3544], ["H", 1.0, 0.3333, 0.3544], ["Ga", 0.0026, 0.5032, 0.0009], ["Ga", 0.1618, 0.8374, 0.0025], ["Ga", 0.9996, 0.0061, 0.001], ["Ga", 0.1635, 0.3334, 0.999], ["Ga", 0.3335, 0.6677, 0.0014], ["Ga", 0.3308, 0.1663, 0.9983], ["Ga", 0.4982, 0.4989, 0.9988], ["Ga", 0.6626, 0.8292, 0.0027], ["Ga", 0.4899, 0.9944, 0.998], ["Ga", 0.6707, 0.335, 0.9992], ["Ga", 0.8307, 0.6695, 0.001], ["Ga", 0.8232, 0.1584, 0.0007], ["N", 0.1664, 0.6698, 0.0149], ["N", 0.3315, 0.0032, 0.0143], ["N", 0.1685, 0.1716, 0.0142], ["N", 0.3311, 0.4975, 0.0137], ["N", 0.4976, 0.8346, 0.0152], ["N", 0.5008, 0.3332, 0.0127], ["N", 0.6621, 0.6614, 0.0151], ["N", 0.8304, 0.9984, 0.0152], ["N", 0.659, 0.1631, 0.0134], ["N", 0.8351, 0.5034, 0.0141], ["N", 0.9942, 0.8365, 0.0153], ["N", 0.9948, 0.3296, 0.0132], ["Ga", 0.1668, 0.6671, 0.0578], ["Ga", 0.3343, 0.0014, 0.0573], ["Ga", 0.1678, 0.1678, 0.0572], ["Ga", 0.3333, 0.4992, 0.0571], ["Ga", 0.4995, 0.8343, 0.0578], ["Ga", 0.5001, 0.3332, 0.0564], ["Ga", 0.6658, 0.6653, 0.0578], ["Ga", 0.8334, 1.0, 0.0579], ["Ga", 0.6648, 0.1658, 0.0569], ["Ga", 0.8334, 0.5004, 0.0573], ["Ga", 0.9989, 0.8337, 0.058], ["Ga", 0.9996, 0.3325, 0.0571], ["N", 0.0, 0.5, 0.0717], ["N", 0.1667, 0.8333, 0.0717], ["N", 0.0, 0.0, 0.0717], ["N", 0.1667, 0.3333, 0.0717], ["N", 0.3333, 0.6667, 0.0717], ["N", 0.3333, 0.1667, 0.0717], ["N", 0.5, 0.5, 0.0717], ["N", 0.6667, 0.8333, 0.0717], ["N", 0.5, 0.0, 0.0717], ["N", 0.6667, 0.3333, 0.0717], ["N", 0.8333, 0.6667, 0.0717], ["N", 0.8333, 0.1667, 0.0717], ["Ga", 0.0, 0.5, 0.115], ["Ga", 0.1667, 0.8333, 0.115], ["Ga", 0.0, 0.0, 0.115], ["Ga", 0.1667, 0.3333, 0.115], ["Ga", 0.3333, 0.6667, 0.115], ["Ga", 0.3333, 0.1667, 0.115], ["Ga", 0.5, 0.5, 0.115], ["Ga", 0.6667, 0.8333, 0.115], ["Ga", 0.5, 0.0, 0.115], ["Ga", 0.6667, 0.3333, 0.115], ["Ga", 0.8333, 0.6667, 0.115], ["Ga", 0.8333, 0.1667, 0.115], ["N", 0.1667, 0.6667, 0.1292], ["N", 0.3333, 1.0, 0.1292], ["N", 0.1667, 0.1667, 0.1292], ["N", 0.3333, 0.5, 0.1292], ["N", 0.5, 0.8333, 0.1292], ["N", 0.5, 0.3333, 0.1292], ["N", 0.6667, 0.6667, 0.1292], ["N", 0.8333, 1.0, 0.1292], ["N", 0.6667, 0.1667, 0.1292], ["N", 0.8333, 0.5, 0.1292], ["N", 0.0, 0.8333, 0.1292], ["N", 1.0, 0.3333, 0.1292], ["Ga", 0.1667, 0.6667, 0.1725], ["Ga", 0.3333, 1.0, 0.1725], ["Ga", 0.1667, 0.1667, 0.1725], ["Ga", 0.3333, 0.5, 0.1725], ["Ga", 0.5, 0.8333, 0.1725], ["Ga", 0.5, 0.3333, 0.1725], ["Ga", 0.6667, 0.6667, 0.1725], ["Ga", 0.8333, 1.0, 0.1725], ["Ga", 0.6667, 0.1667, 0.1725], ["Ga", 0.8333, 0.5, 0.1725], ["Ga", 0.0, 0.8333, 0.1725], ["Ga", 1.0, 0.3333, 0.1725], ["N", 0.0, 0.5, 0.1867], ["N", 0.1667, 0.8333, 0.1867], ["N", 0.0, 0.0, 0.1867], ["N", 0.1667, 0.3333, 0.1867], ["N", 0.3333, 0.6667, 0.1867], ["N", 0.3333, 0.1667, 0.1867], ["N", 0.5, 0.5, 0.1867], ["N", 0.6667, 0.8333, 0.1867], ["N", 0.5, 0.0, 0.1867], ["N", 0.6667, 0.3333, 0.1867], ["N", 0.8333, 0.6667, 0.1867], ["N", 0.8333, 0.1667, 0.1867], ["Ga", 0.0, 0.5, 0.23], ["Ga", 0.1667, 0.8333, 0.23], ["Ga", 0.0, 0.0, 0.23], ["Ga", 0.1667, 0.3333, 0.23], ["Ga", 0.3333, 0.6667, 0.23], ["Ga", 0.3333, 0.1667, 0.23], ["Ga", 0.5, 0.5, 0.23], ["Ga", 0.6667, 0.8333, 0.23], ["Ga", 0.5, 0.0, 0.23], ["Ga", 0.6667, 0.3333, 0.23], ["Ga", 0.8333, 0.6667, 0.23], ["Ga", 0.8333, 0.1667, 0.23], ["N", 0.1667, 0.6667, 0.2442], ["N", 0.3333, 1.0, 0.2442], ["N", 0.1667, 0.1667, 0.2442], ["N", 0.3333, 0.5, 0.2442], ["N", 0.5, 0.8333, 0.2442], ["N", 0.5, 0.3333, 0.2442], ["N", 0.6667, 0.6667, 0.2442], ["N", 0.8333, 1.0, 0.2442], ["N", 0.6667, 0.1667, 0.2442], ["N", 0.8333, 0.5, 0.2442], ["N", 0.0, 0.8333, 0.2442], ["N", 1.0, 0.3333, 0.2442], ["H", 0.3333, 1.0, 0.2667], ["H", 0.1667, 0.1667, 0.2667], ["H", 0.3333, 0.5, 0.2667], ["H", 0.5, 0.8333, 0.2667], ["H", 0.6667, 0.6667, 0.2667], ["H", 0.6667, 0.1667, 0.2667], ["H", 0.8333, 0.5, 0.2667], ["H", 0.0, 0.8333, 0.2667], ["H", 1.0, 0.3333, 0.2667], ["O", 0.2546, 0.2735, 0.8274], ["Y", 0.5614, 0.0677, 0.7547], ["Tm", 0.3746, 0.2557, 0.8631], ["Tm", 0.1687, 0.178, 0.9296], ["Tm", 0.9949, 0.3422, 0.6853], ["Tm", 0.8795, 0.0221, 0.8819], ["O", 0.3311, 0.1802, 0.9572], ["Tm", 0.0569, 0.8256, 0.7543], ["O", 0.8286, 0.6812, 0.9593], ["O", 0.2611, 0.5304, 0.843], ["O", 0.1956, 0.7362, 0.8403], ["Tm", 0.1563, 0.6708, 0.6893], ["Y", 0.6336, 0.9542, 0.9359], ["O", 0.694, 0.5211, 0.9083], ["O", 0.5486, 0.2492, 0.8864], ["O", 0.8381, 0.181, 0.6602], ["O", 0.3888, 0.0918, 0.7747], ["O", 0.088, 0.0083, 0.8954], ["O", 0.8386, 0.6553, 0.6605], ["O", 0.1521, 0.3369, 0.9563], ["Tm", 0.1554, 0.3619, 0.751], ["O", 0.4953, 0.4967, 0.9568], ["O", 0.8948, 0.6758, 0.852], ["O", 0.0043, 0.0023, 0.6625], ["O", 0.5073, 0.1631, 0.7161], ["O", 0.8283, 0.3679, 0.7062], ["O", 0.6449, 0.3093, 0.6566], ["O", 0.7382, 0.0495, 0.7792], ["O", 0.1789, 0.7416, 0.7759], ["O", 0.499, 0.994, 0.6627], ["Tm", 0.1596, 0.161, 0.69], ["O", 0.4984, 0.6753, 0.7255], ["O", 0.6526, 0.4783, 0.7287], ["Tm", 0.2429, 0.7649, 0.9369], ["O", 0.6966, 0.3555, 0.9584], ["O", 0.1579, 0.8359, 0.6635], ["Tm", 0.634, 0.8951, 0.8111], ["O", 0.9947, 0.6763, 0.7183], ["O", 0.0421, 0.7231, 0.9116], ["O", 0.6967, 0.044, 0.8904], ["O", 0.651, 0.8095, 0.963], ["O", 0.3385, 0.8727, 0.896], ["O", 0.6373, 0.7115, 0.8016], ["Tm", 0.3329, 0.0053, 0.6899], ["Tm", 0.8484, 0.4794, 0.746], ["Tm", 0.6724, 0.177, 0.6856], ["O", 0.8898, 0.4059, 0.8993], ["O", 0.7043, 0.2858, 0.771], ["Y", 0.3655, 0.5024, 0.6906], ["O", 0.0142, 0.2038, 0.7174], ["O", 0.0128, 0.1813, 0.7781], ["O", 0.4932, 0.9026, 0.8414], ["O", 0.8105, 0.8669, 0.9124], ["O", 0.0107, 0.5019, 0.9599], ["O", 0.1465, 0.9817, 0.716], ["Tm", 0.074, 0.0994, 0.8124], ["O", 0.3052, 0.3222, 0.7237], ["O", 0.678, 0.024, 0.7182], ["Tm", 0.87, 0.5357, 0.9339], ["O", 0.4658, 0.8689, 0.7814], ["Y", 0.1214, 0.8383, 0.8712], ["Tm", 0.9528, 0.3083, 0.9373], ["O", 0.8503, 0.8437, 0.7329], ["Tm", 0.3291, 0.5156, 0.9312], ["Tm", 0.3364, 0.7055, 0.7511], ["Tm", 0.0595, 0.4147, 0.8731], ["Tm", 0.6545, 0.6749, 0.9296], ["Tm", 0.4585, 0.2865, 0.7483], ["O", 0.867, 0.9698, 0.8337], ["O", 0.4622, 0.9592, 0.9574], ["Tm", 0.3595, 0.711, 0.871], ["O", 0.2801, 0.5329, 0.782], ["O", 0.2019, 0.5695, 0.9032], ["Tm", 0.9882, 0.8623, 0.9359], ["O", 0.3443, 0.3373, 0.9049], ["O", 0.3228, 0.6559, 0.9613], ["Y", 0.7346, 0.4601, 0.8668], ["O", 0.0643, 0.9118, 0.8002], ["O", 0.6848, 0.8251, 0.6622], ["O", 0.1851, 0.5158, 0.7167], ["O", 0.5183, 0.4937, 0.6626], ["Tm", 0.5069, 0.0445, 0.8753], ["O", 0.0231, 0.2336, 0.8988], ["O", 0.949, 0.3922, 0.832], ["Tm", 0.9505, 0.8263, 0.6891], ["Tm", 0.8609, 0.2644, 0.7937], ["Y", 0.5422, 0.8402, 0.6889], ["Tm", 0.8511, 0.755, 0.8151], ["Tm", 0.1339, 0.5682, 0.8085], ["O", 0.3431, 0.8366, 0.715], ["Tm", 0.6876, 0.478, 0.682], ["O", 0.1772, 0.3391, 0.6636], ["O", 0.3187, 0.1581, 0.6631], ["O", 0.001, 0.4317, 0.7687], ["Y", 0.518, 0.322, 0.9322], ["O", 0.8006, 0.1364, 0.9595], ["O", 0.1439, 0.8455, 0.9627], ["Tm", 0.8544, 0.0356, 0.7408], ["O", 0.4928, 0.6955, 0.9057], ["O", 0.5465, 0.439, 0.8441], ["O", 0.4858, 0.4516, 0.7751], ["O", 0.8512, 0.6541, 0.7744], ["Tm", 0.6484, 0.6398, 0.7542], ["O", 0.0182, 0.0347, 0.9608], ["O", 0.3239, 0.0422, 0.8498], ["Tm", 0.4142, 0.4873, 0.8147], ["O", 0.0292, 0.5144, 0.6593], ["O", 0.3452, 0.6686, 0.6645], ["Y", 0.3163, 0.9221, 0.8081]]}, "definitions": "The barrier for holes is the channel's valence edge less the insulator's, and that for electrons is the insulator's conduction edge less the channel's. By our own rule, the glass's valence edge passes over one filled level for every 20 anions, which in oxides usually puts it 0.2 to 0.7 eV under the highest, and with nitrogen can put it further. Its conduction edge passes over up to as many empty levels that are spread over fewer than ten atoms.", "run_times": ["r²SCAN and HSE06 on the channel's crystal in our DFT code (4 atoms): 11 s on 16 vCPUs (Intel Xeon).", "melt, quench and vibrations of the glass with PET-MAD, 6 runs (100 atoms): 1,908 to 2,593 s each on 4 vCPUs (AMD EPYC).", "r²SCAN relaxation of the glass in our DFT code, 6 runs (100 atoms): 196 to 420 s each on 16 vCPUs (AMD EPYC).", "levels of the glass in our DFT code, once with HSE06 and twice with dielectric-dependent PBE0, 6 runs (100 atoms): 284 to 430 s each on 16 vCPUs (AMD EPYC, Intel Xeon).", "melt and quench of the insulator on the channel with PET-MAD, 10 runs (277 atoms): 688 to 2,051 s each on 16 vCPUs (AMD EPYC, Intel Xeon).", "r²SCAN relaxation of the stack in our DFT code, 10 runs (367 atoms): 406 to 1,724 s each on 16 vCPUs (AMD EPYC, Intel Xeon)."]}